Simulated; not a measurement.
{"formula": "UReB3", "space_group": "P6_3/mmc", "property": "orbital make-up of the electronic states", "method": {"name": "r²SCAN, with Löwdin's projections of the states", "program": "our DFT code", "known_error": "In our tests on 61 crystals, our DFT code and VASP agreed within 0.05 eV on a centre and 1 point on a share nine times in ten, but another choice of orbitals often changes a share by 10 to 60% of itself, and typically moves a centre by 0.1 eV, or by 0.3 for an early metal's d and 0.7 for a metal's p."}, "notes": ["Our DFT code projects the states on free atoms' orbitals, made orthogonal by Löwdin's method, and our own script averages over energy, so counts and shares are approximate.", "A shell's centre is the mean energy of the middle 80% of its filled states, over all its element's atoms, and its marks are the means around their 10% and 90% points. Its count includes its share of the bonds, so a formally empty shell has one too.", "Energies are from the Fermi level, and states are counted down to −12 eV, or −17 for U 6d and B 2p. A shell may have gaps between its marks, so its centre is a mean and needn't be a level. Weight in a distant band can pull a mark far out, and the centre too.", "In reality the 5f states of U are much changed by spin–orbit coupling and by correlation, which are left out, so their figures are only a rough guide.", "Densities of states are of both spins, and are converged to about 5%, except beside narrow peaks and in dips. Those at the Fermi level are averaged over about 0.1 eV, so beside a steep edge they take in its tail.", "The rest of the states lies in shells that aren't named, such as most elements' outer s, or in no orbital, as between the atoms. Most metals' empty p shells aren't projected on, so their neighbours' counts and shares take in part of that weight.", "The d shell of U is wide enough to take in part of the neighbours' states, so its weight in the filled states and at the Fermi level can be too high.", "These states are calculated without spin–orbit coupling, which would split Re 5d.", "The remaining notes are on the crystal's structure and ground state.", "A partly filled 5f shell has several states in r²SCAN, and a calculation can end in one that is up to 0.1 eV per atom above the lowest, with another gap and another ranking of the magnetic orders. In our tests, r²SCAN's volumes for metals with moments on uranium ran from 4% too small to 7% too large.", "DFT can miss strong correlation in the 5f bands of uranium, so the real states at the Fermi level may be quite different."], "caution": "The crystal's structure or ground state is in some doubt; see the notes after the results.", "structure": {"cell": {"a": 5.068, "c": 5.099}, "sites": [["U", "2c", "1/3", "2/3", 0.25], ["Re", "2a", 0, 0, 0], ["B", "6h", 0.7801, 0.5602, 0.25]], "relaxed_in": "r²SCAN", "starting_structure": "a measured one from the Crystallography Open Database"}, "values": {"filled_shells": {"U 6d": {"electrons_per_atom": 2.8, "centre_eV": -4.49, "lower_mark_eV": -9.5, "upper_mark_eV": -1.7}, "U 5f": {"electrons_per_atom": 2.8, "centre_eV": -1.33, "lower_mark_eV": -3.9, "upper_mark_eV": -0.2}, "Re 5d": {"electrons_per_atom": 5.6, "centre_eV": -3.68, "lower_mark_eV": -7.0, "upper_mark_eV": -1.2}, "B 2p": {"electrons_per_atom": 2.3, "centre_eV": -4.02, "lower_mark_eV": -8.7, "upper_mark_eV": -1.4}}, "states_at_the_fermi_level_per_eV_per_atom": 0.47, "mean_states_per_eV_per_atom_in_ranges_from_the_fermi_level": {"−1.5 to 0 eV": 0.45, "−0.3 to 0 eV": 0.35, "0 to 0.3 eV": 0.64, "0 to 1.5 eV": 1.3}, "shares_at_the_fermi_level_percent": {"U 5f": 76, "Re 5d": 13, "B 2p": 7, "U 6d": 4, "the rest": 1}, "states_at_the_fermi_level_per_eV_per_atom_of_its_element": {"U 6d": 0.084, "U 5f": 1.77, "Re 5d": 0.29, "B 2p": 0.051}}, "ground_state": {"method": "r²SCAN", "program": "our DFT code", "energy_above_hull_meV_per_atom": 0, "magnetic_order": "antiferromagnetic", "kind_of_order_is_decided_in_this_method": false}, "notes_on_the_results": {"notes": ["Within 1.5 eV of the Fermi level the density of states, per eV and atom and averaged over about 0.1 eV, is highest (2.17) at +0.70 eV. It stays above half of that from +0.43 to +1.23 eV. Within 1.5 eV of the Fermi level it is lowest (0.25) at −0.30 eV.", "The remaining notes are on the crystal's structure and ground state.", "The ground state's moments on uranium are the spins alone, without the orbital moments that spin–orbit coupling brings. The real moments on uranium, and their order, may be quite different, and in many such metals they vanish.", "The magnetic order is undecided, since the lowest states are too close to rank with confidence. DFT often gives a metal weak moments that the real one lacks, so this one's may not be real.", "Spin–orbit coupling takes the ground state's density of states at the Fermi level from 0.47 to 0.75 per eV per atom. So large a change may come from a sharp peak, and is then unreliable.", "Spin–orbit coupling takes the ground state's largest spin moment from 0.51 to 0.06 μB."]}, "run_times": {"this_property": ["Our DFT code, r²SCAN single point with density of states (20 atoms, 196 k-points, 1,352-point k-mesh for the density of states, spin-polarised): 48 s on 16 vCPUs (AMD EPYC)."]}}